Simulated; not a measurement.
{"formula": "AgV2O6", "space_group": "P-1", "property": "band gap and magnetic moments under pressure", "method": {"name": "r²SCAN, from cells of slightly less and more volume with the shape and atoms relaxed, at 0 K", "program": "dft", "known_error": "In our tests of r²SCAN on nine mostly stiff crystals without moments, the gap's dE/d ln V was on average 1.0 eV from the measured one and its dE/dP 7 meV per GPa, though a soft crystal's error per GPa can be many times that, and those tests say nothing of a magnet's slopes."}, "notes": ["The remaining notes are on the crystal's structure and ground state.", "r²SCAN can choose the wrong magnetic order, or give one to a crystal that really has none."], "caution": "Some of these results are doubtful; see the notes after them.", "structure": {"cell": {"a": 3.588, "b": 4.985, "c": 6.677, "alpha": 69.18, "beta": 87.1, "gamma": 69.72}, "sites": [["Ag", "1a", 0, 0, 0], ["V", "2i", 0.1712, 0.6275, 0.6398], ["O", "2i", 0.0142, 0.9533, 0.6991], ["O", "2i", 0.3109, 0.3908, 0.4337], ["O", "2i", 0.2815, 0.3469, 0.8779]], "relaxed_in": "r²SCAN", "starting_structure": "a calculated one, made by putting other elements into a structure from the Materials Project or the Crystallography Open Database and relaxing it with the learned potential PET-OMat"}, "values": {"gap_slope_with_pressure_meV_per_GPa": -28.4, "gap_slope_with_log_volume_eV": 2.4, "least_direct_gap_slope_with_log_volume_eV": 0.66, "log_moment_slope_with_log_volume": 1.59, "hydrostatic_bulk_modulus_GPa": 84.4}, "ground_state": {"method": "r²SCAN", "program": "dft", "energy_above_hull_meV_per_atom": 17, "band_gap_eV": 0.36, "magnetic_order": "antiferromagnetic"}, "notes_on_the_results": {"notes": ["With 1% less and more volume (steps of 0.01 in ln V), and the shape and atoms relaxed, in the same magnetic order, the pressure changes by +0.90 and −0.78 GPa, which is a bulk modulus of 84.4 GPa. Each 1% of volume changes a by 0.11%, b by 0.20% and c by 0.42%, and the angles too.", "The r²SCAN gap changes by −24 meV when squeezed and by +24 meV when stretched, so dE/d ln V is 2.40 eV and dE/dP is −28.4 meV per GPa.", "The least direct gap changes by −6 meV when squeezed and by +7 meV when stretched, so its dE/d ln V is 0.66 eV and its dE/dP is −7.8 meV per GPa.", "The integral of the spin density's size, which is 0.09 μB per atom, changes by −1.57% when squeezed and by +1.62% when stretched, so d ln m/d ln V is 1.59.", "A slope of under 1 eV in the volume is within the method's error, so even its sign is unsure.", "The remaining notes are on the crystal's structure and ground state.", "The crystal's relaxation moved far from the starting structure.", "Without a U, the gap in r²SCAN of a compound with moments on an open d shell can be several times too narrow."]}, "run_times": {"this_property": ["r²SCAN relaxation in a fixed cell, 11 runs (18 atoms, 210 k-points, spin-polarised): from 26 s (2 steps) to 69 s (6 steps) on 16 vCPUs (AMD EPYC), summing to 7.5 min.", "r²SCAN single point with band energies, 3 runs (18 atoms, 210 k-points, bands at 81 k-points, spin-polarised): 14 to 27 s each on 16 vCPUs (AMD EPYC), summing to 63 s.", "Together these used 2.3 vCPU-hours."]}}